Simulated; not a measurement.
{"formula": "Ni4Rh2Zn", "space_group": "C2/m", "property": "Bader charges", "method": {"name": "r²SCAN, with Bader's analysis of the density", "program": "our DFT code", "known_error": "In our tests on over 100 crystals, our DFT code's and VASP's mean charges of an element differed by 0.01 e in the median, and by about 0.3 e at most, in perchlorates, where our DFT code's match a calculation with all the electrons."}, "notes": ["Sites are numbered by element in the order of the structure's list, and are given only where an element's atoms differ by 0.05 e or more.", "A Bader charge is not an oxidation state: in a salt it's usually smaller, and in an alloy it also counts how the atoms share the space.", "Our own script averages the atoms' charges, and gives any maximum of the density on a bond between two like atoms of a non-metal or metalloid to those atoms.", "Electrons between the atoms, as in an electride, count as an atom's unless the density has a maximum there.", "The remaining notes are on the crystal's structure and ground state.", "r²SCAN can give a metal moments that are too large, or that the real one lacks, and can choose the wrong order."], "caution": "The crystal's structure or ground state is in some doubt; see the notes after the results.", "values": {"mean_charges_e": {"Ni": 0.08, "Rh": -0.34, "Zn": 0.38}, "charges_of_unlike_sites_e": {"Ni1": 0.11, "Ni2": 0.05}, "mean_basin_volumes_Å3": {"Ni": 10.8, "Rh": 14.9, "Zn": 10.5}}, "structure": {"cell": {"a": 8.137, "b": 3.606, "c": 5.75, "beta": 97.76}, "sites": [["Ni", "4i", 0.1439, 0, 0.4302], ["Ni", "4i", 0.2867, 0, 0.8516], ["Rh", "4i", 0.423, 0, 0.2845], ["Zn", "2a", 0, 0, 0]], "relaxed_in": "r²SCAN", "starting_structure": "a calculated one from the Alexandria database"}, "ground_state": {"method": "r²SCAN", "program": "our DFT code", "energy_above_hull_meV_per_atom": 54, "magnetic_order": "ferromagnetic"}, "notes_on_the_results": {"notes": ["The remaining notes are on the crystal's structure and ground state.", "The ground state leaves out spin–orbit coupling, which is strong on Rh, and can change or remove the moments, and with them the order and any gap."]}, "run_times": {"this_property": ["Our DFT code, r²SCAN single point with Bader charges (7 atoms, 1,120 k-points, spin-polarised): 30 s on 16 vCPUs (AMD EPYC)."]}}